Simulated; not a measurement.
{"formula": "TaGa2", "space_group": "Cmcm", "property": "surface energy and work function", "of": {"face": "(0 0 1)", "termination": "TaGa2, with TaGa2 at 1.86 Å beneath it as cut"}, "method": {"name": "r²SCAN on a slab", "program": "dft", "known_error": "In our r²SCAN tests, work functions were 0.2 eV too low on average and up to 0.7 (37 faces of 16 crystals), and five elements' mean surface energies within 21% of measurement; compounds' are untested."}, "notes": ["The surface stress is rough: in our test on one face of a metal, it went from 0.8 to 1.9 N/m with the mesh and the thickness.", "The cut breaks 23.2 Ta–Ga (2.68 to 2.83 Å), 19.4 Ga–Ga (2.63 to 3.11 Å) and 3.9 Ta–Ta (3.09 Å) bonds per nm², for the two new faces together.", "The slab is bare and stoichiometric. A learned potential (PET-OMat) chose its cut and starting positions, from which r²SCAN relaxed it. A reconstruction may have been missed, and no other thickness was tried.", "The values leave out spin–orbit coupling."], "structure": {"cell": {"a": 3.802, "b": 13.592, "c": 3.718}, "sites": [["Ta", "4c", 0, 0.0908, 0.25], ["Ga", "4c", 0, 0.4315, 0.25], ["Ga", "4c", 0, 0.7522, 0.25]], "relaxed_in": "r²SCAN", "starting_structure": "a calculated one from the Alexandria database", "slab": {"atoms": 24, "thickness_A": 14.9, "surface_cell": {"a": 3.8, "b": 7.06, "gamma": 74.4}}}, "values": {"surface_energy_J_per_m2": 1.9, "work_function_eV": 4.42, "tensile_surface_stress_averaged_over_directions_N_per_m": 1.7, "outer_atoms_move_out_from_slab_middle_A": {"Ta": -0.11, "Ga": {"least": -0.01, "greatest": 0.13}}}, "ground_state": {"method": "r²SCAN", "program": "dft", "energy_above_hull_meV_per_atom": 23, "magnetic_order": "none"}, "notes_on_the_results": {"notes": ["Another cut of this face gives 1.94 J/m²."]}, "run_times": {"this_property": ["The learned potential PET-OMat, first guess at the structure, which DFT may not use (6 atoms): 9 s on 4 vCPUs (AMD EPYC).", "The learned potential PET-OMat, screening and relaxations of candidate slabs, 3 runs (at most 112 atoms): from 26 s (1 face) to 2.8 min (13 faces) on 16 vCPUs, summing to 3.8 min.", "r²SCAN relaxation in a fixed cell (12 atoms, 100 k-points, cell with vacuum, 6 steps): 34 s on 4 vCPUs (Intel Xeon 6975P-C).", "r²SCAN single point, 2 runs: 48 s (6 atoms, 2,250 k-points) and 56 s (12 atoms, 225 k-points, cell with vacuum) on 4 vCPUs (Intel Xeon).", "r²SCAN relaxation in a fixed cell, 3 runs (cell with vacuum): from 42 s (24 atoms, 60 k-points, 6 steps) to 2.3 min (48 atoms, 30 k-points, 7 steps) on 16 vCPUs (Intel Xeon), summing to 3.9 min.", "r²SCAN single point, 6 runs: from 14 s (6 atoms, 2,160 k-points) to 2.4 min (48 atoms, 60 k-points, cell with vacuum) on 16 vCPUs (Intel Xeon), summing to 4.8 min.", "Together these used 3.5 vCPU-hours.", "These runs were for 4 cuts of its faces together."]}}